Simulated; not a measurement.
{"formula": "AgGaS2", "space_group": "I-42d", "property": "point defect", "of": {"defect": "interstitial S"}, "method": {"name": "r²SCAN supercell at one k-point, searched from several starting structures in PBEsol, corrected for its size, and set against HSE06's band edges, with the energies of the states that are stable or nearly so from a larger supercell of 96 atoms", "program": "VASP 6.6.1, with our DFT code for the band edges and the permittivity, and pydefect 0.10.1 for the correction", "known_error": "This sort of defect wasn't checked systematically, but donors' levels deeper than 0.1 eV were 0.4 eV from measured ones on average, and anion vacancies' 0.6 eV; formation energies were 0.5 eV off for Schottky and Frenkel pairs, nearly all in halides, and a like calculation of neutral oxygen vacancies was 0.8 eV off; those tests had no larger supercell."}, "notes": ["Charges from +2 to −2 were calculated, in a supercell of 48 atoms whose images lie 10.5 Å apart. There, at one mean-value k-point, away from Γ, VASP relaxed 50 defect structures with PBEsol, and then, with r²SCAN, the best at each charge that the defect held. A relaxation stops, often at its first step in the second functional, once it is predicted to gain under 4 meV more in the first or 8 meV in the second, and that gain is counted. One that runs out of steps may have up to 50 meV left. The size correction (after Kumagai and Oba) uses a static permittivity of 9.0 to 9.1 by axis.", "Each charge's spin was chosen in PBEsol, at a k-point that splits degenerate levels, so a higher one may be the true one. Only its likeliest places were calculated, so a lower one may have been missed. Only the nearest neighbours are listed, so longer bonds may be left out.", "The remaining notes are on the crystal's structure and ground state.", "r²SCAN puts Cu's and Ag's filled d levels too high, so such a compound's gap is typically 0.6 to 1.1 eV too narrow, and can close."], "values": {"host_band_gap_eV": 2.25, "stable_charges": [1, 0], "transition_levels": [{"charges": "+1/0", "above_valence_band_eV": 0.5, "below_conduction_band_eV": 1.75}], "formation_energy_with_fermi_level_at_valence_band_top_eV": {"+2": 1.38, "+1": 1.08, "0": 1.57, "-1": 4.28, "-2": 6.25}, "formation_energy_with_fermi_level_in_mid_gap_eV": 1.57, "growth_for_these_energies": {"favours_the_defect": "most", "chemical_potentials_from_elements_at_0_K_eV": {"S": 0.0}, "in_equilibrium_with": ["elemental S"]}, "opposite_growth": {"chemical_potentials_from_elements_at_0_K_eV": {"S": -0.98}, "in_equilibrium_with": ["elemental Ag", "solid GaS from the Materials Project"], "adds_to_formation_energy_eV": 0.98}, "unpaired_electrons": {"+1": 1, "0": 0}, "capture_of_a_carrier": {"charge_before": 1, "captures": "electron", "zero_phonon_line_eV": 1.75, "relaxation_energy_eV": 0.21, "mean_phonon_energy_meV": 38, "huang_rhys_factor": 5.4, "classical_barrier_to_nonradiative_capture_eV": 2.88, "emission_peak_if_radiative_eV": 1.54, "emission_width_at_300_K_eV": 0.26}}, "structure": {"cell": {"a": 5.756, "c": 10.392}, "sites": [["Ag", "4a", 0, 0, 0], ["Ga", "4b", 0, 0, 0.5], ["S", "8d", 0.2893, 0.25, 0.125]], "relaxed_in": "r²SCAN", "starting_structure": "a calculated one from the Materials Project"}, "ground_state": {"method": "r²SCAN", "program": "our DFT code", "energy_above_hull_meV_per_atom": 0, "magnetic_order": "none"}, "notes_on_the_results": {"notes": ["Aligned by the mean electrostatic potential, HSE06's valence-band top lies 0.49 eV below r²SCAN's, and its conduction-band bottom 0.22 eV above r²SCAN's, whose gap is 1.54 eV with the supercell's settings. Unless it is said below, a deep level stays put while those edges move, so its depth changes by that edge's shift.", "With r²SCAN, VASP also relaxed the states that are stable or nearly so in a larger supercell, of 96 atoms whose images lie 13.2 Å apart, and corrected them likewise. That changed their energies by +0.03 eV at +2, +0.02 eV at +1, +0.01 eV at 0 and +0.12 eV at −2. The results include those changes, while the structures, the relaxation that follows a capture and any other state's energy are the first cell's. Counting from the valence-band top, the first cell alone gave (+1/0) at 0.50 eV.", "No negative state was found to be stable in the gap (though the crossing (0/−2) lies only 0.09 eV inside the conduction band).", "At a charge of 0, it has 1 S at 2.04 Å and 1 Ga at 2.25 Å, and one S atom has moved 1.0 Å away from it. At a charge of +1, with one unpaired electron and 51% of the atoms' spin on two S and one Ag, it has 1 S at 2.00 Å and 1 Ga at 2.32 Å, and one S atom has moved 1.0 Å away from it.", "At a charge of −2 it or the atoms near it can rearrange, but the best such structure that was found misses being stable by 0.18 eV where it comes nearest: it has 2 Ga at 2.31 to 2.39 Å and 2 Ag at 2.38 to 2.51 Å, and one Ag atom has moved 1.3 Å towards it.", "At a charge of +1 the defect can capture an electron from the conduction-band bottom, which frees 1.75 eV. The atoms then move, by 2.3 amu^½ Å in mass-weighted distance, and give 0.21 eV to phonons, so the emission peaks at 1.54 eV. Of that relaxation, 0.09 eV is the correction for the cell's size, mostly for the ions' polarisation beyond it. The motion and its forces are only those within the cell. By the forces that set off that motion, the phonons' mean energy is 38 meV, and so the Huang–Rhys factor is 5.4. That makes the band 0.21 eV wide at half its height in the cold, and 0.26 eV at 300 K. The two states' parabolas cross 2.9 eV up, which is the classical barrier to capture without light. Any error in HSE06's gap passes into these energies. Stiff modes rule the phonons' mean energy, so the Huang–Rhys factor is a lower bound. In our tests in GaN, this method's emission peaks were 0.15 to 0.9 eV too low.", "The remaining notes are on the crystal's structure and ground state.", "The crystal's relaxation began in space group Cc with 8 atoms in the primitive cell, and ended within 0.03 Å of the higher symmetry of space group I-42d."]}, "run_times": {"this_property": ["Our DFT code, r²SCAN single point, 2 runs (8 atoms): 5 s (60 k-points) and 11 s (245 k-points) on 4 vCPUs (AMD EPYC).", "Our DFT code, HSE06 single point with band energies (8 atoms, 60 k-points, bands at 5 k-points): 75 s on 16 vCPUs (AMD EPYC).", "Our DFT code, r²SCAN single point with band energies (8 atoms, 5×5×5 k-mesh, bands at 4 k-points): 12 s on 4 vCPUs (AMD EPYC).", "Our DFT code, r²SCAN DFPT Γ-point phonons, permittivity and Born charges with their ground state (8 atoms, 100 k-points, further k-points of its own for the field's response): 51 s on 16 vCPUs (AMD EPYC).", "pydefect, finite-size charge corrections, 49 runs: 2 to 4 s each on 4 vCPUs, summing to 2.1 min.", "Its runs, timed or not, include those on the perfect crystal, and any on an element, but not those behind its hull of competing phases."]}}